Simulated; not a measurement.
{"material": "amorphous Sb₅₃Te₂₇Se₂₀", "family": "selector and phase-change alloys", "design": {"base": "Sb", "second": "Te", "second_percent": 27, "third": "Se", "third_percent": 20, "fourth": null, "fourth_percent": 0}, "nominal_atomic_percent": {"Sb": 53.0, "Se": 20.0, "Te": 27.0}, "method": "A learned potential (a NEP) cooled 6 melts of about 100 atoms (starting temperature 1200 K) at 0.7 to 2.1 K/ps, under 0.3 GPa, and another, PET-MAD, annealed them. r²SCAN+rVV10 then relaxed each glass's atoms and volume at 0 K. The melts were cooled under a load, which was chosen to bring six trial glasses near their measured densities. So fast a quench leaves more disorder than a real glass has, and the composition may really crystallise or unmix. The cells were relaxed in r²SCAN+rVV10 at one k-point, without spin, first by VASP and then more tightly by our DFT code, which moved a cell's atoms by up to 0.52 Å. The density, the neighbours, the spectrum and HSE06's levels are our DFT code's, of the cells as it left them. The moduli, the formation energy and any dielectric constant are VASP's, of the cells as VASP had left them. A cell counts as relaxed if no force is over 0.15 eV/Å. A learned potential proposes how the ions follow a strain or a field, and directions in which it slides are pinned. That can leave one cell's modulus a fifth too high. The moduli are Voigt's averages, an upper bound. Neighbours are counted within 0.4 Å of the sum of their covalent radii but not across four-membered rings, and their means are over the atoms. The mean bond length averages each kind of bond's median. The formation energy is from the elements' crystals and molecules, whose runs had their own cutoff and k-meshes, with no correction. The electrons' responses are plain r²SCAN's. The spectrum is our DFT code's, of independent electrons on a 2×2×2 mesh, with the empty bands raised by HSE06's shift. Tauc's line is fitted where α is 100,000 to 400,000 per cm. The index is at 1550 nm, from that spectrum alone. The index leaves out the defects' absorption, below the Tauc gap or under 0.25 eV in r²SCAN. A nearly gapless cell's index can be a fifth from the others'. In plain r²SCAN the mean gap of the cells is 0.42 eV at Γ, but 0.17 eV on the spectrum's mesh, so a gap at Γ can overstate a cell's band gap.", "check_against_measurements": {"summary": "Against measurements on chalcogenide films and glasses, this method's mean error, and its root-mean-square error in a change, were: density 3% low and 4% (32 cases, and 1 with no value); Young's modulus 14% low and 20% (32 cases); index 7% high and 11% (18 cases); dielectric constant κ 4% high and 24% (8 cases, and 2 with no value); Tauc gap 22% low and 29% (27 cases). Over amorphous materials of all sorts, they were 1% high and 2% for 50 bond lengths, and 1% high and 13% for 53 coordination numbers. Between like materials the Tauc gap did no better than predicting no change. There were too few cases to judge dielectric constant κ. No formation energy or thermal conductivity was compared. The check didn't have our DFT code's relaxation, spectra and levels, so the errors with those are untested.", "properties": {"density": {"bar": "met", "least_change_taken_as_resolved": "10%"}, "Young's modulus": {"bar": "missed, with an error in a change of 20%, against a bar of 13% and 44% for predicting no change", "least_change_taken_as_resolved": "22%"}, "refractive index": {"bar": "missed, with an error in a change of 11%, against a bar of 3.5% and 22% for predicting no change", "least_change_taken_as_resolved": "13%"}, "mean bond length": {"bar": "missed, with an error in a change of 2.7% among films, against a bar of 2% and 22% for predicting no change", "least_change_taken_as_resolved": "4%"}, "mean coordination number": {"bar": "missed, with an error in a change of 13% (15% among films), against a bar of 10% and 69% for predicting no change", "least_change_taken_as_resolved": "17%"}}, "failed": {"Tauc gap, between like materials": "an error in a change of 29%, against a bar of 9% and 24% for predicting no change"}}, "caution": "Some of these results are doubtful; see the notes after them.", "density_g_per_cm3": {"mean": 5.799, "standard_error": 0.032, "cells": 5}, "youngs_modulus_gpa": null, "refractive_index": null, "tauc_gap_ev": {"mean": 0.565, "standard_error": 0.029, "cells": 5}, "mean_coordination": {"mean": 2.705, "standard_error": 0.031, "cells": 5}, "mean_bond_length_angstrom": {"mean": 2.822, "standard_error": 0.005, "cells": 5}, "formation_energy_ev_per_atom": {"mean": -0.026, "standard_error": 0.004, "cells": 5}, "reuss_lower_bound_on_youngs_modulus_gpa": null, "neighbours": {"Sb": {"Sb": {"number": 1.288, "median_distance_angstrom": 2.92}, "Se": {"number": 0.795, "median_distance_angstrom": 2.643}, "Te": {"number": 1.114, "median_distance_angstrom": 2.893}}, "Se": {"Sb": {"number": 2.1, "median_distance_angstrom": 2.643}}, "Te": {"Sb": {"number": 2.178, "median_distance_angstrom": 2.893}}}, "spectrum": {"note": "Near and below the gap it includes the defect states that so fast a quench leaves. There one cell's transition can dominate, and so coarse a mesh can exaggerate it.", "photon_energy_ev": [0.1, 0.6, 1.1, 1.6, 2.1, 2.6, 3.1, 3.6], "epsilon_2": [0.0, 4.503, 10.045, 16.461, 21.148, 21.414, 19.524, 16.115]}, "each_cells_hse06_gap_between_levels_at_gamma_ev": [0.541, 0.677, 0.486, 0.797, 0.513], "hse06_shift_of_the_spectrum_ev": 0.239, "each_cells_refractive_index": [5.17, null, null, 5.07, 4.856], "notes_on_the_results": {"why_null": "Values of refractive_index and each_cells_refractive_index that aren't known to be sound are left out. Values of youngs_modulus_gpa and reuss_lower_bound_on_youngs_modulus_gpa that aren't known to be sound are left out.", "remarks": ["3 of the 6 melts showed Bragg peaks at first, and ended amorphous only when cooled again, faster.", "1 of the 6 melts ended with crystallites or stacked layers, and is left out.", "Cell 1 gave no response to a field. The electrons didn't reach self-consistency.", "Cell 2 gave no response to a field. As VASP had left it, its gap in r²SCAN is under 0.25 eV on the spectrum's finer mesh, which is too narrow for a finite field, and its response is left out.", "Cell 3 gave no response to a field. As VASP had left it, its gap in r²SCAN is under 0.25 eV on the spectrum's finer mesh, which is too narrow for a finite field, and its response is left out.", "HSE06's highest filled and lowest empty levels at Γ may be a defect's.", "HSE06's shift is how much further apart it puts the six levels on each side of the gap, on average, than r²SCAN does.", "Tauc's line is fitted to the cells' mean r²SCAN spectrum of independent electrons, raised by HSE06's shift, where α is 100,000 to 400,000 cm⁻¹.", "The cells that have a spectrum have a mean density of 5.799 g/cm³."]}, "run_times": ["melt and quench on a learned NEP in LAMMPS, and an anneal on PET-MAD-S 1.6, 6 runs (99 to 101 atoms): 633 to 1,307 s each on 4 vCPUs (AMD EPYC, Intel Xeon).", "r²SCAN+rVV10 relaxation in our DFT code, 5 runs (99 to 101 atoms): 141 to 184 s each on 8 vCPUs (AMD EPYC, Intel Xeon).", "r²SCAN optical spectrum and HSE06 levels in our DFT code, 5 runs (99 to 101 atoms): 168 to 205 s each on 16 vCPUs (AMD EPYC, Intel Xeon)."]}